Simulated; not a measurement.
{"formula": "Y3Al5O12", "space_group": "Ia-3d", "property": "an insulator's quasiparticle gap, as photoemission measures it", "method": {"name": "G₀W₀, starting from the crystal as relaxed in r²SCAN", "program": "dft", "settings": {"start": "PBE"}, "as_run": ["G₀W₀ from PBE, by the DFT code, on the structure that r²SCAN relaxed in the DFT code, with the screening's full dependence on frequency and without spin–orbit coupling or phonons."], "by_quantity": ["band gap, least direct gap: G₀W₀ from PBE"], "in_general": "One step of many-body perturbation theory corrects a starting functional's band edges for screened exchange and correlation. Excitons, phonons and spin–orbit coupling, which usually lower absorption edges, are left out. Started from r²SCAN it averaged 0.1 eV above 24 simple solids' measured gaps, and started from HSE06 0.3, scattering by 0.2. From r²SCAN, shallow filled d levels left gaps too narrow, by 1.4 eV in CuCl and 0.5 in ZnO, probably partly because our basis is incomplete. The DFT code calculates the quasiparticle levels. Our own scripts extrapolate them in plane waves and k-points, interpolate the corrections onto the crystal's denser bands, and for heavy atoms may estimate spin–orbit coupling from its effect in r²SCAN.", "caveats": ["One step of GW depends on its start. From PBE it usually leaves gaps too narrow, most with shallow filled d levels, or where it more than doubles PBE's gap."]}, "notes": ["G₀W₀ from PBE, by the DFT code, on the structure that r²SCAN relaxed in the DFT code, with the screening's full dependence on frequency and without spin–orbit coupling or phonons."], "structure": {"cell": {"a": 12.01}, "sites": [["Y", "24c", 0.125, 0, 0.25], ["Al", "16a", 0, 0, 0], ["Al", "24d", 0.375, 0, 0.25], ["O", "96h", 0.0307, 0.0504, 0.6489]], "relaxed_in": "r²SCAN", "starting_structure": "a measured one from the Crystallography Open Database"}, "values": {"band_gap_by_G₀W₀_from_PBE_in_eV": 7.16, "least_direct_gap_by_G₀W₀_from_PBE_in_eV": 7.16, "excess_of_the_least_direct_gap_over_the_band_gap_by_G₀W₀_from_PBE_in_eV": 0}, "notes_on_the_results": {"notes": ["Band gap by G₀W₀: 7.16 eV, direct, at Γ.", "In PBE, G₀W₀'s two edge states lie 4.56 eV apart. With bare exact exchange in place of PBE's exchange and correlation they would lie 15.4 eV apart, so screening takes back 8.2 eV. The quasiparticles' weights Z are 0.79 at the top and 0.84 at the bottom.", "Convergence: 8 k-points, with the screening and the empty bands cut off at 100 eV, give an unconverged 6.61 eV. Extrapolating the mesh, from 2 and 8 points, changes that by 0.00 eV. Extrapolating the basis, by runs with harder PAW files and cutoffs of up to 260 eV on a coarser mesh, and by a remainder that is fitted to higher cutoffs in small cells, changes it by +0.54 eV. The numerical error is about ±0.11 eV, mostly from the basis.", "Spin–orbit coupling changes r²SCAN's gap by under 0.02 eV."], "on_the_method": {"caveats": ["The numerical error is about ±0.11 eV, mostly from the basis."], "uncertainty_of_the_calculation": {"band gap": "0.11 eV"}}}, "run_times": {"this_calculation": ["G₀W₀@PBE quasiparticle energies with their ground state, 3 runs (80 atoms): from 3.4 min (1 k-point, 2,207 bands, 100 eV screening cutoff) to 12 min (2 k-points, 2,207 bands, 100 eV screening cutoff) on 16 vCPUs (AMD EPYC), summing to 26 min.", "G₀W₀@PBE quasiparticle energies with their ground state, 3 runs (80 atoms): from 13 min (1 k-point, 4,489 bands, 165 eV screening cutoff) to 41 min (1 k-point, 8,567 bands, 260 eV screening cutoff) on 60 vCPUs (AMD EPYC), summing to 71 min.", "r²SCAN+SOC single point with band energies (80 atoms, 3×3×3 k-mesh, with a search for the band edges over many further k-points): 48 s on 16 vCPUs (AMD EPYC).", "Together these used 78 vCPU-hours."]}}